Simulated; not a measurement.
{"property": "XPS core-level shifts at a defect", "host": "β-Ga₂O₃", "formula": "Ga2O3", "space_group": "C2/m", "defect": "Si on a site of Ga", "symbol": "Si_Ga(+1)", "charge": 1, "series": ["Core-level shifts of the host's atoms around a guest on a site of Ga in β-Ga₂O₃"], "method": "Every value is calculated by DFT, and not measured, in the plane-wave PAW program VASP 6.6.1. The cell has 170 sites, on a lattice from r²SCAN in our DFT code, with one mean-value k-point, a cutoff of 410 eV, a finer grid for the density than usual and the PAW files Ga_d_GW, O and Si_GW. The start is the lowest state of this charge in an earlier search of many sites, shapes and spins, in r²SCAN and HSE06. Its relaxation is in the meta-GGA r²SCAN, as a closed shell. That state's bonds, charges and core levels are used to choose at most three atoms, within 5.5 Å of the defect. On that structure, r²SCAN, the screened hybrid HSE06 and the GGA PBEsol give each one's binding energy as the difference of two total energies (ΔSCF), without and with a whole core hole. Its electron leaves the cell, the valence electrons relax, and the atoms and the other core electrons are held. The hole has no spin, and there is no spin–orbit coupling. Such an energy holds a constant of the PAW file, so only its shift is given, from a reference in the same supercell. Our own code aligns each cell with the perfect one by its far atoms' core levels, and takes out the potential of a charged defect's images, as Kumagai and Oba's point charges (Phys. Rev. B 89, 195205) in the crystal's calculated static permittivity. Bader charges are from critic2, with the smooth valence density summed in the whole density's basins, so they can differ from all-electron ones. The warm-ups start from neutral atoms' density, which in a charged cell draws a harmless warning from VASP's mixer (BRMIX).", "definitions": "A positive shift is to a higher binding energy. It's that between two peaks of one sample, with one Fermi level, in the limit of few defects. A defect that moves the Fermi level also moves all the peaks together, which isn't counted. A charged defect's own potential is counted, with no screening by free carriers or by a nearby defect of the other sign. The initial-state part is from the Kohn–Sham core level in the ground state, and the screening part is the rest, which is negative where the electrons screen the hole better than at the reference. The final state is the one that an SCF with a closed shell reached, and there are no satellites, widths or intensities. Few atoms lie beside a dilute defect, so a shift doesn't show that its peak could be seen. A small v is a vacancy.", "lab_check": "This method missed its lab check, whose mark was a mean miss of 25%. On 36 shifts of a host's atom with one or two known bonds changed, r²SCAN's mean miss was 0.63 eV, or 56% of the measured shifts' mean size (59% in HSE06 and 52% in PBEsol). Of the 34 that were measured at 0.3 eV or more, it gave 33 the right sign and 1 almost no shift, but it gave the smaller shift of Si–H in silicon the wrong sign. All are lines of O, C, Si, Ge or As, so no metal's line was checked, and none was measured at a lone defect in a bulk crystal. They are of the same bond at a surface, at an interface or in a film, where its strain, screening and charge differ. Our shift was too large in 13 of the 14 where our defect was charged (mostly O–H), and too small in 15 of the 22 where it was neutral. On 6 shifts between two forms of a guest, mostly in heavily doped or implanted samples, r²SCAN's mean miss was 2.55 eV (89%), with every sign right. Most of that miss is from two shifts in SiO₂ between forms of opposite charge, which it made about 2.5 times too large.", "known_error": "In our tests in r²SCAN, a cell about twice as large moved 35 shifts at 16 charged defects by a mean 0.02 eV (1.5% of their mean size) and at most 0.08, and 12 shifts at 6 neutral ones by a mean 0.04 eV (6%) and at most 0.15, at a deep defect in silicon. A cutoff of 600 eV with harder PAW files for the light elements moved 20 shifts by a mean 0.01 eV (0.7%). Like atoms' core levels in the perfect cells differ by up to 0.04 eV, and mostly by under 0.01, so a shift of under 0.1 eV means little. Searching 61 defects again, with three times the random moves, found a lower state at 7 of their 183 stable charges (4%).", "notes": ["Si's own line isn't given, as this defect is the reference for Si's other forms in this crystal."], "lines": [{"line": "O 1s", "atom": "O5", "which": "the O whose bonds the defect changes most, or one of several such, which is on or near a site of its own, 1.7 Å from the nearest part of the defect", "neighbours_in_r²SCAN": "1 Si at 1.66 Å and 1 Ga at 2.07 Å", "Bader_charge_in_r²SCAN_e": -1.51, "against": "the line of O on the same kind of site in the perfect crystal", "shift_eV": {"r²SCAN": 0.71, "HSE06": 0.7, "PBEsol": 0.62}, "shift_from_the_mean_line_of_all_its_sites_eV": {"r²SCAN": 0.81, "HSE06": 0.8, "PBEsol": 0.73}, "agreement_between_methods": "The three methods agree on the sign. They span 0.09 eV, or 13% of their mean size.", "parts_in_r²SCAN_eV": {"initial_state": 0.4, "screening": 0.31}, "alignment_and_images_included_in_r²SCAN_eV": 0.29, "reference_sites_in_r²SCAN": [{"is_this_atom's": true, "share": 0.33, "neighbours": "4 Ga at 1.87 to 2.08 Å", "Bader_charge_e": -1.31, "shift_from_the_mean_eV": 0.1}, {"share": 0.33, "neighbours": "3 Ga at 1.84 to 1.94 Å", "Bader_charge_e": -1.3, "shift_from_the_mean_eV": 0.12}, {"share": 0.33, "neighbours": "3 Ga at 1.84 to 1.94 Å", "Bader_charge_e": -1.3, "shift_from_the_mean_eV": -0.22}]}, {"line": "O 1s", "atom": "O4", "which": "of the O at and around the defect, the one with the largest initial-state shift, which is on or near a site of its own, 1.7 Å from the nearest part of the defect", "neighbours_in_r²SCAN": "1 Si at 1.65 Å and 2 Ga at 1.89 to 2.07 Å", "Bader_charge_in_r²SCAN_e": -1.48, "against": "the line of O on the same kind of site in the perfect crystal", "shift_eV": {"r²SCAN": 1.15, "HSE06": 1.15, "PBEsol": 1.06}, "shift_from_the_mean_line_of_all_its_sites_eV": {"r²SCAN": 1.27, "HSE06": 1.28, "PBEsol": 1.17}, "agreement_between_methods": "The three methods agree on the sign. They span 0.09 eV, or 8% of their mean size.", "parts_in_r²SCAN_eV": {"initial_state": 0.87, "screening": 0.28}, "alignment_and_images_included_in_r²SCAN_eV": 0.29, "reference_sites_in_r²SCAN": [{"share": 0.33, "neighbours": "4 Ga at 1.87 to 2.08 Å", "Bader_charge_e": -1.31, "shift_from_the_mean_eV": 0.1}, {"is_this_atom's": true, "share": 0.33, "neighbours": "3 Ga at 1.84 to 1.94 Å", "Bader_charge_e": -1.3, "shift_from_the_mean_eV": 0.12}, {"share": 0.33, "neighbours": "3 Ga at 1.84 to 1.94 Å", "Bader_charge_e": -1.3, "shift_from_the_mean_eV": -0.22}]}, {"line": "Ga 2p", "atom": "Ga6", "which": "of the Ga at and around the defect, the one with the largest initial-state shift, which is on or near a site of its own, 3.0 Å from the nearest part of the defect", "neighbours_in_r²SCAN": "4 O at 1.83 to 1.89 Å", "Bader_charge_in_r²SCAN_e": 1.92, "against": "the line of Ga on the same kind of site in the perfect crystal", "shift_eV": {"r²SCAN": 0.57, "HSE06": 0.57, "PBEsol": 0.54}, "shift_from_the_mean_line_of_all_its_sites_eV": {"r²SCAN": 0.61, "HSE06": 0.62, "PBEsol": 0.61}, "agreement_between_methods": "The three methods agree on the sign. They span 0.03 eV, or 5% of their mean size.", "parts_in_r²SCAN_eV": {"initial_state": 0.54, "screening": 0.03}, "alignment_and_images_included_in_r²SCAN_eV": 0.28, "reference_sites_in_r²SCAN": [{"is_this_atom's": true, "share": 0.5, "neighbours": "4 O at 1.84 to 1.87 Å", "Bader_charge_e": 1.91, "shift_from_the_mean_eV": 0.04}, {"share": 0.5, "neighbours": "6 O at 1.94 to 2.08 Å", "Bader_charge_e": 2.0, "shift_from_the_mean_eV": -0.04}]}], "structure_in_r²SCAN": {"shape": "One Si lies on a 4-fold site of Ga, with 4 O at 1.65 to 1.66 Å. The site of Ga that holds Si is of kind 1 of 2, which has 4 O at 1.84 to 1.87 Å in the perfect crystal.", "largest_force_eV_per_Å": 0.02, "triplet_above_the_closed_shell_at_this_structure_and_k_point_eV": 3.6, "nearest_and_most_shifted_atoms": {"columns": "atom, x, y and z (Å from the defect's middle), Bader charge (e), and initial-state shift (eV; Ga 2p and O 1s) from its own site in the perfect crystal, or for one of the defect's own atoms from its reference", "rows": ["Si1 0.000 0.000 0.000 +3.20 –", "O2 -0.426 0.000 -1.590 -1.50 +0.71", "O3 0.897 -1.362 0.263 -1.48 +0.87", "O4 0.897 1.362 0.267 -1.48 +0.87", "O5 -1.221 0.002 1.125 -1.51 +0.40", "Ga6 -0.019 2.999 0.018 +1.92 +0.54", "Ga7 -0.017 -3.001 0.013 +1.92 +0.54", "Ga8 -3.227 0.004 0.600 +2.00 +0.34", "Ga9 -0.107 1.530 -2.917 +2.00 +0.45", "O10 3.256 0.003 -0.524 -1.29 +0.33", "Ga11 -0.111 -1.532 -2.920 +2.00 +0.45", "O12 -2.880 -1.523 -0.537 -1.30 +0.26", "O13 -2.880 1.530 -0.535 -1.30 +0.25", "Ga14 2.922 -1.497 0.644 +2.00 +0.47", "Ga15 2.922 1.500 0.652 +2.00 +0.47", "O16 0.412 -1.523 3.013 -1.29 +0.34"]}, "primitive_cell_Å": ["0.0000 3.0398 0.0000", "-1.3888 0.0000 5.6410", "6.1283 -1.5199 0.0022"], "supercell_matrix": [[-2, -2, -1], [-4, 1, 0], [1, -1, -2]], "nearest_image_Å": 12.6}, "run_times": ["r²SCAN relaxation in VASP, with core levels and a triplet's single point (170 atoms): 1,905 s on 16 vCPUs (AMD EPYC).", "r²SCAN relaxation of the perfect cell in VASP, with core levels (170 atoms): 1,010 s on 16 vCPUs (AMD EPYC).", "r²SCAN single point in VASP, and its Bader charges in critic2, 2 runs (170 atoms): 614 to 847 s each on 16 vCPUs (AMD EPYC).", "r²SCAN single points without a core hole and with each, in VASP, from a semilocal warm-up, 3 runs (170 atoms): 1,488 to 2,570 s each on 16 vCPUs (AMD EPYC).", "HSE06 single point without a core hole, in VASP, from a semilocal warm-up, 2 runs (170 atoms): 2,111 to 2,408 s each on 16 vCPUs (AMD EPYC, Intel Xeon).", "HSE06 single point with a core hole, in VASP, from a semilocal warm-up, 8 runs (170 atoms): 2,048 to 3,415 s each on 16 vCPUs (AMD EPYC, Intel Xeon).", "PBEsol single points without a core hole and with each, in VASP, from a semilocal warm-up, 3 runs (170 atoms): 679 to 1,159 s each on 16 vCPUs (AMD EPYC, Intel Xeon).", "PBEsol single point without a core hole, in VASP, from a semilocal warm-up (170 atoms): 371 s on 16 vCPUs (AMD EPYC)."]}